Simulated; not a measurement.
{"formula": "Ca3IrO6", "space_group": "P2_1/c", "property": "band gap", "method": {"name": "HSE06, without phonons or spin–orbit coupling", "program": "dft", "known_error": "In our one test on a magnet of a 4d or 5d metal HSE06's gap was about 2 eV wider than the measured one, and in 44 magnetic insulators of 3d metals it missed by 0.7 eV on average."}, "notes": ["Whether the gap is direct is judged in the zone of the magnetic cell, which is twice as large as the crystal's primitive cell and folds its bands.", "Spin–orbit coupling, which is left out, may change this gap.", "The remaining notes are on the crystal's structure and ground state.", "The magnetic orders were compared without spin–orbit coupling, which is strong on Ir, and can change which is lowest.", "r²SCAN can choose the wrong magnetic order, or give one to a crystal that really has none."], "values": {"band_gap_eV": 1.83, "gap_type": "indirect, but nearly direct", "least_direct_gap_eV": 1.85, "band_gap_with_spin_orbit_eV": null}, "structure": {"cell": {"a": 5.518, "b": 5.807, "c": 9.688, "beta": 124.67}, "sites": [["Ca", "2a", 0, 0, 0], ["Ca", "4e", 0.2636, 0.0617, 0.7456], ["Ir", "2d", 0.5, 0, 0.5], ["O", "4e", 0.1586, 0.0515, 0.2738], ["O", "4e", 0.2679, 0.6779, 0.0519], ["O", "4e", 0.4003, 0.2235, 0.0694]], "relaxed_in": "r²SCAN", "starting_structure": "a calculated one from the Open Quantum Materials Database"}, "ground_state": {"method": "r²SCAN", "program": "dft", "energy_above_hull_meV_per_atom": 0, "band_gap_eV": 0.66, "band_gap_with_spin_orbit_eV": 0.56, "magnetic_order": "antiferromagnetic"}, "notes_on_the_results": {"notes": ["HSE06 with spin–orbit coupling isn't set up here for magnets. The change that the coupling makes in r²SCAN would leave a gap of 1.74 eV, but what it does to this partly filled shell there needn't hold in HSE06."]}, "run_times": {"this_property": ["HSE06 single point (40 atoms, 16 k-points, spin-polarised): 44 s on 32 vCPUs (AMD EPYC)."]}}